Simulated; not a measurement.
{"formula": "C14H15NO7", "space_group": "P2_1", "property": "spin–orbit splittings at the band edges", "method": {"name": "r²SCAN with spin–orbit coupling", "program": "dft", "known_error": "In our tests on 11 semiconductors with no atom heavier than tellurium, r²SCAN's split-off energies were typically 5% under the measured ones (in Carrier and Wei, arXiv:cond-mat/0403409), while its gaps are usually too narrow, and its spin splittings have had only one test against measurement (Sakano et al., arXiv:1205.3005)."}, "notes": ["The bands, and so the gap, were made self-consistent with spin–orbit coupling, with no atom moved.", "Coordinates of k are in the reciprocal axes of the conventional cell.", "The remaining notes are on the crystal's structure and ground state.", "In a crystal of molecules, the gap in r²SCAN+rVV10 was typically 35 to 45% narrower than by G₀W₀ in our tests."], "values": {"r²SCAN_gap_without_the_coupling_eV": 2.89, "r²SCAN_gap_with_the_coupling_eV": 2.89, "valence_top_at": "zone-boundary point k = (0.5, 0, −0.5)", "conduction_bottom_at": "near k = (0.5, 0.08, 0)", "valence_spin_splitting_meV": 0, "valence_spin_splitting_coefficient_α_eV_Å": "under 0.05", "conduction_spin_splitting_meV": 0, "conduction_spin_splitting_coefficient_α_eV_Å": "under 0.05"}, "structure": {"cell": {"a": 4.679, "b": 12.452, "c": 10.842, "beta": 95.41}, "sites": [["C", "2a", 0.0225, 0, 0.0715], ["C", "2a", 0.0201, 0.6889, 0.8696], ["C", "2a", 0.0657, 0.605, 0.3261], ["C", "2a", 0.1137, 0.0874, 0.1462], ["C", "2a", 0.2061, 0.509, 0.0205], ["C", "2a", 0.2419, 0.6962, 0.9609], ["C", "2a", 0.2854, 0.4292, 0.4024], ["C", "2a", 0.3425, 0.0744, 0.2451], ["C", "2a", 0.3346, 0.6085, 0.0339], ["C", "2a", 0.3395, 0.5477, 0.3725], ["C", "2a", 0.3322, 0.4823, 0.6304], ["C", "2a", 0.3598, 0.5992, 0.5877], ["C", "2a", 0.4108, 0.2519, 0.898], ["C", "2a", 0.4014, 0.3993, 0.535], ["H", "2a", 0.0485, 0.257, 0.1879], ["H", "2a", -0.0089, 0.7576, 0.3358], ["H", "2a", 0.0297, 0.061, 0.7552], ["H", "2a", 0.0873, 0.1025, 0.6038], ["H", "2a", 0.0524, 0.413, 0.3936], ["H", "2a", 0.1345, 0.9243, 0.0845], ["H", "2a", 0.1227, 0.4657, 0.6632], ["H", "2a", 0.1541, 0.6421, 0.5777], ["H", "2a", 0.1885, 0.2713, 0.9099], ["H", "2a", 0.2805, 0.4419, 0.0787], ["H", "2a", 0.3988, 0.2905, 0.3258], ["H", "2a", 0.3642, 0.893, 0.4628], ["H", "2a", 0.4122, 0.2394, 0.5568], ["H", "2a", 0.4876, 0.5496, 0.3009], ["H", "2a", 0.4878, 0.2894, 0.8164], ["O", "2a", 0.124, 0.7131, 0.2944], ["O", "2a", 0.2836, 0.2997, 0.569], ["O", "2a", 0.4216, 0.3687, 0.3145], ["O", "2a", 0.4092, 0.7831, 0.993], ["O", "2a", 0.4375, 0.1372, 0.8871], ["O", "2a", 0.456, 0.9751, 0.2626], ["O", "2a", 0.5079, 0.1037, 0.5255], ["N", "2a", 0.4402, 0.1486, 0.3204]], "relaxed_in": "r²SCAN+rVV10", "starting_structure": "a measured one from the Crystallography Open Database"}, "ground_state": {"method": "r²SCAN+rVV10", "program": "dft", "energy_above_hull_meV_per_atom": 275, "magnetic_order": "none"}, "notes_on_the_results": {"notes": ["Without the coupling, neither edge is a threefold level that lies clear of the other bands, so no split-off energy is given.", "Spins at the valence edge: the band's two branches lie within 1 meV of each other. Near the zone-boundary point k = (0.5, 0, −0.5) they have no splitting that is linear in k, or one with a coefficient under 0.05 eV Å.", "Spins at the conduction edge: the band's two branches lie within 1 meV of each other. Near the zone-boundary point k = (0.5, 0, 0) they have no splitting that is linear in k, or one with a coefficient under 0.05 eV Å.", "The remaining notes are on the crystal's structure and ground state.", "Its volume ends 5% smaller than in the measured structure from which it began. The calculation leaves out thermal and zero-point expansion."]}, "run_times": {"this_property": ["r²SCAN single point, 2 runs (74 atoms): 20 s (20 k-points) and 50 s (72 k-points) on 16 vCPUs (Intel Xeon).", "r²SCAN single point with band energies, 2 runs (74 atoms, 20 k-points): 24 s (bands at 43 k-points) and 49 s (bands at 58 k-points) on 16 vCPUs (AMD EPYC).", "r²SCAN+SOC single point with band energies (74 atoms, 20 k-points, with a search for the band edges over many further k-points): 8.4 min on 16 vCPUs (Intel Xeon).", "Together these used 2.9 vCPU-hours."]}}